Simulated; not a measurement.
{"formula": "BaCN2", "space_group": "R-3m", "property": "elastic stiffness", "method": {"name": "r²SCAN, from the stresses under strains of about 1% with the atoms relaxed, at 0 K", "program": "dft", "known_error": "In our tests of r²SCAN on semiconductors and insulators without moments, the bulk modulus was typically 6% from the measured one (167 crystals), and the shear modulus 4%, mostly too high (57)."}, "notes": ["The constants are the independent ones, in Voigt's notation, with x along a and y in the plane of a and b.", "The remaining notes are on the crystal's structure and ground state.", "The gap in r²SCAN is typically 20 to 30% too narrow, by our tests."], "caution": "Some of these results are doubtful; see the notes after them.", "values": {"bulk_modulus_GPa": null, "shear_modulus_GPa": null, "young_modulus_GPa": null, "poisson_ratio": null, "elastically_stable": null, "elastic_constants_GPa": {"C11": 70.4, "C12": 35.2, "C13": 40.1, "C33": 93.7, "C44": 0.1, "C14": -0.3}, "density_g_per_cm3": 3.6}, "measured": ["Measured on BaCN2 (orthorhombic, Pn21a or Pnma): density 3.11 g/cm³ (single crystal, X-ray density, X-ray diffraction)."], "structure": {"cell": {"a": 4.304, "c": 15.31}, "sites": [["Ba", "3a", 0, 0, 0], ["C", "3b", 0, 0, 0.5], ["N", "6c", 0, 0, 0.4195]], "relaxed_in": "r²SCAN", "starting_structure": "a calculated one from the Materials Project"}, "ground_state": {"method": "r²SCAN", "program": "dft", "energy_above_hull_meV_per_atom": 10, "magnetic_order": "none"}, "notes_on_the_results": {"notes": ["Hill's mean would give a bulk modulus of 51.0 GPa and a shear modulus of 5.8 GPa. Those may be far off, and don't count as results, since the strain ε₄ costs too little to tell whether the crystal is mechanically stable.", "The remaining notes are on the crystal's structure and ground state.", "The crystal lies 10 meV per atom above another structure of this formula, one from our own calculations in space group I4/mcm."]}, "run_times": {"this_property": ["r²SCAN relaxation in a fixed cell for the elastic constants, 5 runs (4 atoms, 245 k-points): from 6 s (1 step) to 12 s (4 steps) on 4 vCPUs (AMD EPYC), summing to 50 s."]}}